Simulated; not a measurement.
{"formula": "BaPtUO6", "space_group": "P-31c", "property": "refractive index and optical absorption", "method": {"name": "r²SCAN by independent particles, moved to HSE06's gap, without excitons, local fields, phonons or spin–orbit coupling", "program": "dft", "known_error": "In our tests on 54 crystals with direct gaps over 1.2 eV, it missed the refractive index measured below the gap by 3% on average, while Abbe numbers were about a quarter too high, and absorption near the edge was often only half the measured."}, "notes": ["If this gap lies between the filled and the empty d levels of Pt, excitations within that shell can absorb light far below it.", "The onsets share the error of HSE06's gap. In our three tests on gaps that end in an empty f level, HSE06 without spin–orbit coupling lay 0 to 1.1 eV above the measured optical gap.", "The remaining notes are on the crystal's structure and ground state.", "Where empty 5f levels set the gap, that in r²SCAN can be far narrower than a hybrid functional's, and we haven't tested it against measurement.", "With spin–orbit coupling a gap in r²SCAN is usually too narrow, so it needn't be nearer the real one than the gap without."], "caution": "Some of these results are doubtful; see the notes after them.", "structure": {"cell": {"a": 5.378, "c": 11.884}, "sites": [["Ba", "2b", 0, 0, 0], ["Pt", "2c", "1/3", "2/3", 0.25], ["U", "2d", "2/3", "1/3", 0.25], ["O", "12i", 0.01, 0.3695, 0.1539]], "relaxed_in": "r²SCAN", "starting_structure": "a calculated one from the Alexandria database"}, "values": {"refractive_index_at_long_wavelengths": 2.09, "electronic_permittivity": 4.35, "refractive_index_at_589_nm": 2.16, "refractive_index_at_589_nm_by_polarisation": {"across c": 2.22, "along c": 2.01}, "birefringence_at_long_wavelengths": 0.178, "birefringence_at_589_nm": 0.208, "abbe_number": 21, "onset_of_direct_absorption_at_1_per_μm_eV": 3.41, "onset_above_band_gap_eV": 0.39, "onset_of_direct_absorption_at_10_per_μm_eV": 4.0, "direct_absorption_at_589_nm_per_μm": 0, "efficiency_of_an_ideal_solar_cell_0.5_μm_thick_by_direct_absorption_percent": 1.8}, "ground_state": {"method": "r²SCAN", "program": "dft", "energy_above_hull_meV_per_atom": 76, "magnetic_order": "none"}, "notes_on_the_results": {"notes": ["Every transition is moved up by 1.65 eV, which makes the least direct gap 3.03 eV, as in HSE06. That is also its band gap.", "The transition across r²SCAN's least direct gap, at Γ, is forbidden or nearly so: its Kane energy 2|p|²/m is under 0.01 eV. The first transition at that point whose mean Kane energy is 1 eV or more lies 2.37 eV higher.", "Direct absorption that is under 1 per μm, but can still matter in a thick piece, begins at the least direct gap of 3.03 eV.", "Some polarisation reaches 1 per μm at 3.38 eV, and at 3.48 eV all of them do, a spread of 0.10 eV. By axis, it is first reached at 3.38 eV across c and 3.48 eV along c.", "Up to 10 eV, the mean ε₂, smoothed by 0.1 eV, has peaks of 1.7 at 4.3 eV, 4.8 at 5.9 eV, 5.7 at 7.2 eV and 4.6 at 9.4 eV.", "Sunlight (AM1.5G) offers 1.7 mA/cm² above the band gap of 3.03 eV, of which a film 500 nm thick on a mirror, with no reflection at its front, absorbs 0.7. With only the radiative loss of a perfect absorber with that gap, a film's efficiency would be 1.8%. That is as uncertain as the absorption near the edge.", "The shift exceeds the gap that it corrects, so the strength of the absorption near the edge is uncertain. With an empty 5f shell, the real absorption can begin far under HSE06's gap. UO₃'s begins about 1 eV under it (Wei et al., Chem. Sci. 16, 6744, 2025), and uranyl salts absorb from 2.5 eV (Skrodzki et al., Sci. Rep. 8, 11629, 2018), though our HSE06 gives UO₂F₂ a gap of 5.0 eV. If p, d or f levels of Pt and uranium form a band edge, spin–orbit coupling mixes them, which can brighten a weak or forbidden transition, though not one that parity forbids, and can shrink the spread between polarisations. r²SCAN misplaces the f levels of uranium, so the transitions from or to them are unreliable.", "Spin–orbit coupling, which is left out, narrows the least direct gap by 0.22 eV, and may move the onsets by as much."]}, "run_times": {"this_property": ["HSE06 single point with band energies (18 atoms, 75 k-points, bands at 3 k-points): 2.1 min on 16 vCPUs (Intel Xeon).", "r²SCAN single point with independent-particle optics (18 atoms, 75 k-points, 183 bands, k·p interpolation between the k-points): 89 s on 4 vCPUs (Intel Xeon).", "r²SCAN single point with independent-particle optics (18 atoms, 75 k-points, 1 k-point for the optics, 69 empty bands): 37 s on 4 vCPUs (Intel Xeon).", "Together these used 42 vCPU-minutes."]}}